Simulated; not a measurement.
{"formula": "ZnSnF4", "space_group": "C2/c", "property": "band gap", "method": {"name": "HSE06, without phonons or spin–orbit coupling, but for the values that name the coupling", "program": "dft"}, "notes": ["HSE06's band edges were sought on its k-mesh, at points where the ground state's bands lie at or near their edges, and where its own levels pointed to a narrower gap. So a place that symmetry doesn't fix is usually taken from those bands, and is only rough.", "The change that spin–orbit coupling makes to the gap is from HSE06 made self-consistent with it.", "Coordinates of k are in the reciprocal axes of the conventional cell."], "caution": "The crystal's structure or ground state is in some doubt; see the notes after the results.", "structure": {"cell": {"a": 7.709, "b": 11.622, "c": 5.564, "beta": 124.48}, "sites": [["Zn", "4e", 0, 0.0474, 0.25], ["Sn", "4e", 0, 0.3399, 0.25], ["F", "8f", 0.1766, 0.0557, 0.6868], ["F", "8f", 0.1743, 0.1914, 0.2585]], "relaxed_in": "r²SCAN", "starting_structure": "a calculated one from the Alexandria database"}, "values": {"band_gap_eV": 4.34, "gap_type": "indirect", "valence_top_at": "Γ", "conduction_bottom_at": "near k = (0.67, 0, −0.58)", "least_direct_gap_eV": 4.49, "least_direct_gap_at": "near k = (0.52, 0.02, −0.52)", "band_gap_with_spin_orbit_eV": 4.31, "least_direct_gap_with_spin_orbit_eV": 4.47}, "ground_state": {"method": "r²SCAN", "program": "dft", "energy_above_hull_meV_per_atom": 112, "band_gap_eV": 3.54, "band_gap_with_spin_orbit_eV": 3.52, "magnetic_order": "none"}, "notes_on_the_results": {"notes": ["The remaining notes are on the crystal's structure and ground state.", "Another structure of this formula, one from Alexandria in space group P-1, lies 93 meV per atom below the crystal."], "on_the_method": {"known_error": "In our tests on ten ionic halides to which it gave 4 to 6 eV, HSE06 was 1.1 to 2.6 eV narrower than the measured band gap."}}, "run_times": {"this_property": ["HSE06 single point with band energies, 2 runs (12 atoms): 8 s (3×3×3 k-mesh, bands at 3 k-points) and 17 s (36 k-points, bands at 7 k-points) on 16 vCPUs.", "HSE06+SOC single point with band energies (12 atoms, 3×3×3 k-mesh, bands at 3 k-points): 59 s on 16 vCPUs (AMD EPYC).", "Together these used 22 vCPU-minutes."]}}